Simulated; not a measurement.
{"formula": "Ta6O13(TeO3)2", "space_group": "P6_3/m", "property": "point defect", "of": {"defect": "Sb on Te's site"}, "method": {"name": "r²SCAN+rVV10 supercell at one k-point, searched from several starting structures in PBEsol, corrected for its size, and set against HSE06's band edges", "program": "VASP 6.6.1, with our DFT code for the band edges and the permittivity, and pydefect 0.10.1 for the correction"}, "notes": ["Charges from +3 to −1 were calculated, in a supercell of 162 atoms whose images lie 10.8 Å apart. There, at one mean-value k-point, away from Γ, VASP relaxed 15 defect structures with PBEsol, and then, with r²SCAN+rVV10, the best at each charge that the defect held. A relaxation stops, often at its first step in the second functional, once it is predicted to gain under 4 meV more in the first or 8 meV in the second, and that gain is counted. One that runs out of steps may have up to 50 meV left. The size correction (after Kumagai and Oba) uses a static permittivity of 25 to 31 by axis.", "This Sb has no valence electron left to give once the defect's charge is +1, so at +3 the further holes are on the host's atoms. Only the nearest neighbours are listed, so longer bonds may be left out. In such a compound of Ta, HSE06's gap may be too wide as well as too narrow, and the levels' depths err with it. The edges' error also passes into the formation energies of charged states, and of those with a shallow or localised carrier.", "The remaining notes are on the crystal's structure and ground state.", "In a wide-gap oxide of Ti, V, Nb, Ta, Mo or W, the gap in r²SCAN+rVV10 is typically 0 to 15% below the measured edge of absorption, by our tests."], "values": {"host_band_gap_eV": 4.33, "stable_charges": [3, 1, -1], "transition_levels": [{"charges": "+3/+1", "above_valence_band_eV": 1.57, "below_conduction_band_eV": 2.76}, {"charges": "+1/-1", "above_valence_band_eV": 2.1, "below_conduction_band_eV": 2.23}], "formation_energy_with_fermi_level_at_valence_band_top_eV": {"+3": -4.21, "+2": -1.78, "+1": -1.07, "0": 1.34, "-1": 3.14}, "formation_energy_with_fermi_level_in_mid_gap_eV": 0.97, "growth_for_these_energies": {"favours_the_defect": "most", "chemical_potentials_from_elements_at_0_K_eV": {"Sb": -1.24, "Te": 0.0}, "in_equilibrium_with": ["solid Ta₂O₅ (structure by analogy)", "solid SbO₂ from the Materials Project"]}, "capture_of_a_carrier": {"charge_before": 0, "captures": "electron", "zero_phonon_line_eV": 2.53, "relaxation_energy_eV": 1.09, "mean_phonon_energy_meV": 70, "huang_rhys_factor": null, "classical_barrier_to_nonradiative_capture_eV": 0.48, "emission_peak_if_radiative_eV": 1.45, "emission_width_at_300_K_eV": 0.69}}, "structure": {"cell": {"a": 6.228, "c": 20.575}, "sites": [["Ta", "12i", 0.0015, 0.3615, 0.1588], ["Te", "4f", "1/3", "2/3", 0.5123], ["O", "4f", "1/3", "2/3", 0.1384], ["O", "4f", "1/3", "2/3", 0.6672], ["O", "6h", 0.036, 0.415, 0.25], ["O", "12i", 0.0007, 0.7536, 0.1567], ["O", "12i", 0.057, 0.6324, 0.561]], "relaxed_in": "r²SCAN+rVV10", "starting_structure": "a guess, made by putting other elements into another crystal's structure, and relaxing or resizing it with learned potentials"}, "ground_state": {"method": "r²SCAN+rVV10", "program": "our DFT code", "energy_above_hull_meV_per_atom": 0, "magnetic_order": "none"}, "notes_on_the_results": {"notes": ["Aligned by the mean electrostatic potential, HSE06's valence-band top lies 0.56 eV below r²SCAN+rVV10's, and its conduction-band bottom 0.33 eV above r²SCAN+rVV10's, whose gap is 3.44 eV with the supercell's settings. These values leave out spin–orbit coupling, which narrows the ground state's gap by 0.05 eV. Unless it is said below, a deep level stays put while those edges move, so its depth changes by that edge's shift.", "The level (+3/+1) takes more than one electron at once (negative U), and there the charge +2 lies 0.86 eV higher. The level (+1/−1) takes more than one electron at once (negative U), and there the charge 0 lies 0.31 eV higher.", "At a charge of −1, it has 3 O at 2.01 Å, where Te had 3 O at 1.91 Å. At a charge of +1, it has 6 O at 1.97 to 2.12 Å, where Te had 3 O at 1.91 Å. At a charge of +3, it has 6 O at 2.02 to 2.05 Å, where Te had 3 O at 1.91 Å, and lies 0.3 Å off the site.", "At a charge of 0 the defect can capture an electron from the conduction-band bottom, which frees 2.53 eV. The atoms then move, by 7.2 amu^½ Å in mass-weighted distance, and give 1.09 eV to phonons, so the emission peaks at 1.45 eV. Of that relaxation, 0.18 eV is the correction for the cell's size, mostly for the ions' polarisation beyond it. The motion and its forces are only those within the cell. By the forces that set off that motion, the phonons' mean energy is 70 meV, and so the Huang–Rhys factor is 15. That makes the band 0.65 eV wide at half its height in the cold, and 0.69 eV at 300 K. The two states' parabolas cross 0.48 eV up, which is the classical barrier to capture without light. Any error in HSE06's gap passes into these energies. This capture is at the level (0/−1), 1.80 eV above the valence-band top and 2.53 eV below the conduction-band bottom. That isn't among the levels above, since the state at a charge of 0 misses being stable by 0.31 eV where it comes nearest. In that state, with one unpaired electron and 36% of the atoms' spin on one Sb, it has 3 O at 1.98 Å, where Te had 3 O at 1.91 Å. Stiff modes rule the phonons' mean energy, and far softer ones the atoms' motion, so that Huang–Rhys factor can't be trusted. In our tests in GaN, this method's emission peaks were 0.15 to 0.9 eV too low.", "O₂ is taken as no richer than at 1000 K and 1 bar, and all else is at 0 K. With the Fermi level less than 1.40 eV above the valence-band top, or less than 1.19 eV below the conduction-band bottom, its energy is below zero, so it would form until it had pushed the Fermi level back."], "on_the_method": {"known_error": "Twenty donors' levels were 0.15 eV from measured ones on average, but the seven deeper than 0.1 eV were 0.4 off and the worst 1.4; formation energies were 0.5 eV off for Schottky and Frenkel pairs, nearly all in halides, and a like calculation of neutral oxygen vacancies was 0.8 eV off."}}, "run_times": {"this_property": ["Our DFT code, r²SCAN single point, 2 runs (54 atoms): 13 s (32 k-points) and 17 s (72 k-points) on 16 vCPUs.", "Our DFT code, r²SCAN single point with band energies, 4 runs (54 atoms): from 15 s (50 k-points, bands at 4 k-points) to 25 s (32 k-points, bands at 25 k-points) on 16 vCPUs (AMD EPYC), summing to 86 s.", "Our DFT code, HSE06 single point with band energies (54 atoms, 9 k-points, bands at 3 k-points): 2.7 min on 32 vCPUs (AMD EPYC).", "Our DFT code, r²SCAN DFPT Γ-point phonons, permittivity and Born charges with their ground state (54 atoms, 32 k-points, further k-points of its own for the field's response): 5.2 min on 16 vCPUs (AMD EPYC).", "pydefect, finite-size charge corrections, 24 runs: 2 to 9 s each on 4 vCPUs, summing to 82 s.", "Its runs, timed or not, include those on the perfect crystal, and any on an element, but not those behind its hull of competing phases."]}}